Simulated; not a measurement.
{"formula": "HfCoNiIn", "space_group": "F-43m", "property": "magnetic ground state among collinear orders", "method": {"name": "r²SCAN", "program": "dft", "known_error": "On metals of V to Ni other than oxides and halides in our tests, it told rightly whether a magnet has a net moment or is an antiferromagnet in 82 of 96, made strong magnets' net moments 14% too large on average, and gave moments to 13 of 22 that have no magnetic order. Its competing phases and elements may have used any of our builds. Put on one zero, their energies agreed within 0.13 meV per atom in nine of ten, but about one magnetic run in fifty ended in another state."}, "notes": ["The moments are spins alone, and a site's is that within a sphere whose radius is about 0.4 of its atom's shortest bond.", "The values with spin–orbit coupling rest on a further run, with no atom moved and the spins started along c. All the others leave it out.", "The polarisation is averaged over about 0.1 eV.", "Moments that are too large can reverse the polarisation's sign, as they do in iron.", "In our tests r²SCAN made most magnetic metals' net moments too large, a few by over half. A weak moment can be several times too large, and even a large one may not be real."], "caution": "Some of these results are doubtful; see the notes after them.", "structure": {"cell": {"a": 6.258}, "sites": [["Hf", "4a", 0, 0, 0], ["Co", "4c", 0.25, 0.25, 0.25], ["Ni", "4d", 0.75, 0.75, 0.75], ["In", "4b", 0.5, 0.5, 0.5]], "relaxed_in": "r²SCAN", "starting_structure": "a calculated one from the Open Quantum Materials Database"}, "values": {"magnetic_order": "ferromagnetic", "kind_of_order_is_decided_in_this_method": true, "net_moment_μB_per_formula_unit": 1.96, "magnetisation_T": 0.37, "site_moments_μB": {"Hf": -0.04, "Co": 1.55, "Ni": 0.54}, "spin_polarisation_at_fermi_level_percent": 48, "with_spin_orbit": {"sizes_of_spin_moments_μB": {"Co": 1.55, "Ni": 0.54}, "net_spin_moment_μB_per_formula_unit": 1.95}, "without_it_on_the_same_k_points": {"sizes_of_spin_moments_μB": {"Co": 1.55, "Ni": 0.54}, "net_spin_moment_μB_per_formula_unit": 1.95}, "list_of_orders": [{"order": "parallel spins", "energy_meV_per_magnetic_atom": 0}, {"order": "spins opposed in 1/6 of the Co–Ni pairs at 3.13 Å, 1/3 of the Co–Co pairs at 4.43 Å and 1/3 at 6.26 Å (0.3 μB on Ni)", "energy_meV_per_magnetic_atom": 16.9}, {"order": "spins opposed in 2/3 of the Co–Co pairs at 4.43 Å and none at 6.26 Å (0.1 μB on Ni)", "energy_meV_per_magnetic_atom": 17.4}]}, "ground_state": {"method": "r²SCAN", "program": "dft", "energy_above_hull_meV_per_atom": 0}, "notes_on_the_results": {"notes": ["By their coarse meshes of k-points, the list's energies can be several meV off.", "This is the lowest state found from seven collinear starts. The list's distances and energies, per Co or Ni atom, are from rougher runs with fewer k-points, on the structure relaxed from parallel spins. With the two compared states relaxed and with the full k-points, the best other state (spins opposed in 2/3 of the Co–Co pairs at 4.43 Å and none at 6.26 Å) lies 15.1 meV per Co or Ni atom higher. The list leaves out further states, from +19.7 up.", "It isn't a half-metal: the minority spin has a gap of 0.17 eV, but the Fermi level lies 0.11 eV above it."]}}